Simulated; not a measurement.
{"step": "C• + H₂ → C–H + H", "site": "a dangling bond on C, backed by three Si", "place": "0.8 Å into the 4H-SiC from interface 2, the C face, (000-1), of 4H-SiC under SiO₂", "stack": "SiO₂ on the polar faces of 4H-SiC (model 2)", "series": ["the step X• + H₂ → X–H + H (X is the site's own atom), at the dangling bonds in a stack of SiO₂ on the polar faces of 4H-SiC (model 2)"], "model": "The clean cell has 280 atoms and is 11.1 × 11.1 Å in the plane. It repeats 15 Å of 4H-SiC and 11 Å of amorphous SiO₂, with no vacuum. In the plane the 4H-SiC has r²SCAN's lattice constant (a = 3.078 Å). The film is one small, fully bonded network of about 2.3 g/cm³, which stands in for the glass. Interface 1 has 11 Si–O bonds to the film, with one C adatom on three Si. Interface 2 has six C–Si and three C–O bonds to the film. The cell is one of 48 networks that were annealed by switching bonds under a model of springs, with eight H atoms on chosen sorts of site. The learned potential PET-MAD relaxed the lowest, and r²SCAN chose among eight for a low energy, a clean gap, a small field in the channel and a usual density. The cell was aged until 47 anneals and pushes with PET-MAD proposed nothing that r²SCAN put 0.01 eV lower. r²SCAN then relaxed its atoms and its period. A real interface has many local structures, and this is only one. The disorder of so small a cell leaves a built-in field of about 0.6 V/nm in the film, in HSE06, which shifts its levels with depth.", "method": "Plane-wave PAW DFT in our DFT code, with waves that fade out about a cutoff of 510 eV and end at 561, the one k-point (¼, ¼, ¼) and 0.01 eV of Gaussian smearing. A model of springs sketched routes for this step, with its possible partners and the sides from which they meet. A learned potential followed those, and proposed 2 routes. The meta-GGA r²SCAN took a single point at each one's top, and relaxed the ends of each, with all atoms free in a fixed lattice. It ran a climbing-image nudged elastic band of five inner images on 1 of them. The screened hybrid HSE06 then relaxed that route's ends and band again. The values in the double range-separated hybrid HISS and the long-range corrected hybrid LC-ωPBE are single points on HSE06's structures. The values in r²SCAN+rVV10 and the GGA RPBE are single points on r²SCAN's structures. The periodic images of each stage's fitted dipole are removed by this study's own model of layered dielectrics. Every functional's start, top and end were solved with a search for lower electronic states. This is one step at one site of one model, and another mechanism can be lower. The energies have no vibrations, tunnelling or temperature.", "known_errors": "Against 10 measured activation energies of H₂'s reaction with dangling bonds and of the H's loss, with zero-point terms, HSE06 was 0.35 eV off on average (16% of their size). That missed our marks, but beat predicting no change between like cases. The others' mean misses were: HISS 0.36 eV (17%), r²SCAN 0.39 eV (18%). At the Si and Ge of a channel, its barriers counted from H₂ in the gas were on average 0.33 eV too low (21%), and its energies to free an H atom 0.48 eV too high (18%). Some of the measured barriers count from H₂ dissolved in the oxide, which could move that first error by 0.1 eV (6%) either way. Those are all in Si, SiGe, SiC or SiO₂, and no other material's, passivant's or step's energy was checked. In 162 cases drawn at random, a wider search from another seed found a top over 0.1 eV lower in r²SCAN for 11, by up to 1.05 eV (65% of its barrier). In 124 cases, VASP's r²SCAN barrier on the same structures differed by 0.01 eV on average (0.9%). A site alone was relaxed once from the clean stack's structure, with no search for lower forms. ", "notes": ["In HSE06 the start lies under 0.03 eV below the top, and so is hardly a minimum.", "In RPBE the top's final energy lies 0.01 eV under an end's, which stands for it."], "conventions": "The reaction energy is the end's less the start's. Each is this route's own local minimum, with the reactants or the products side by side, and their lowest form can lie well under it. Atoms keep their numbers in the clean stack, but for added ones and the site's own H, which follow those, and z runs across the layers. Each near atom is given in one periodic image, so a bond may cross the cell's edge. An IAO charge is an atom's charge in our DFT code's intrinsic atomic orbitals.", "bonds_in_HSE06": {"broken": ["H281–H282"], "formed": ["C15–H281"]}, "barrier_eV": {"HSE06": 0.03, "HISS": 0.1, "LC-ωPBE": 0.07, "r²SCAN": 0.03, "r²SCAN+rVV10": 0.03, "RPBE": 0.0}, "reverse_barrier_eV": {"HSE06": 0.27, "HISS": 0.34, "LC-ωPBE": 0.41, "r²SCAN": 0.21, "r²SCAN+rVV10": 0.22, "RPBE": 0.16}, "reaction_energy_eV": {"HSE06": -0.25, "HISS": -0.24, "LC-ωPBE": -0.34, "r²SCAN": -0.17, "r²SCAN+rVV10": -0.19, "RPBE": -0.16}, "eV over the neutral dangling bond alone and H₂ in the gas": {"start": {"HSE06": 0.96, "HISS": 0.92, "LC-ωPBE": 1.0, "r²SCAN": 0.92, "r²SCAN+rVV10": 0.82, "RPBE": 1.35}, "top": {"HSE06": 0.99, "HISS": 1.02, "LC-ωPBE": 1.07, "r²SCAN": 0.96, "r²SCAN+rVV10": 0.85, "RPBE": 1.35}, "end": {"HSE06": 0.72, "HISS": 0.69, "LC-ωPBE": 0.66, "r²SCAN": 0.75, "r²SCAN+rVV10": 0.63, "RPBE": 1.19}}, "eV over the neutral passivated site alone and a free H atom": {"start": {"HSE06": 0.81, "HISS": 0.81, "LC-ωPBE": 0.94, "r²SCAN": 0.58, "r²SCAN+rVV10": 0.53, "RPBE": 0.9}, "top": {"HSE06": 0.84, "HISS": 0.91, "LC-ωPBE": 1.01, "r²SCAN": 0.62, "r²SCAN+rVV10": 0.55, "RPBE": 0.9}, "end": {"HSE06": 0.57, "HISS": 0.57, "LC-ωPBE": 0.61, "r²SCAN": 0.41, "r²SCAN+rVV10": 0.34, "RPBE": 0.75}}, "reaction_energy_between_the_separated_parts_eV": {"HSE06": 0.15, "HISS": 0.11, "LC-ωPBE": 0.05, "r²SCAN": 0.34, "r²SCAN+rVV10": 0.3, "RPBE": 0.45}, "agreement_of_the_functionals": {"spread_of_the_barrier": "0.10 eV, where HSE06's barrier is 0.03 eV", "all_give_the_reaction_energy_one_sign": true}, "paths": {"HSE06": {"distance_along_it_angstrom": [0.0, 0.41, 0.76, 1.18, 1.61, 1.99, 2.37], "uncorrected_energy_eV": [0.0, 0.03, -0.11, -0.15, -0.18, -0.22, -0.25], "lengths_angstrom": {"C15–H281": [1.77, 1.41, 1.12, 1.1, 1.1, 1.1, 1.09], "H281–H282": [0.76, 0.85, 1.31, 1.6, 1.62, 1.68, 1.77]}}, "r²SCAN": {"distance_along_it_angstrom": [0.0, 0.41, 0.77, 1.13, 1.53, 1.9, 2.25], "uncorrected_energy_eV": [0.0, 0.03, -0.08, -0.1, -0.12, -0.15, -0.17], "lengths_angstrom": {"C15–H281": [1.74, 1.38, 1.12, 1.1, 1.1, 1.1, 1.09], "H281–H282": [0.76, 0.87, 1.34, 1.54, 1.62, 1.68, 1.77]}}}, "hydrogen's_vibrations_in_r²SCAN": {"moving_atoms_with_all_others_held": ["H281", "H282"], "harmonic_modes_per_cm": {"start": [340, 497, 684, 769, 831, 3802], "top": ["478i", 383, 797, 951, 1001, 1996], "end": [428, 504, 766, 899, 912, 2950], "H₂ in the gas": [4437]}, "zero_point_energy_to_add_eV": {"barrier": {"H": -0.111, "D": -0.079}, "top_over_H₂_in_the_gas": {"H": 0.04, "D": 0.03}, "reverse_barrier": {"H": -0.083, "D": -0.058}, "reaction_energy": {"H": -0.029, "D": -0.02}}}, "rates": {"about": "Estimates as (kT/h) exp(−barrier/kT), with any zero-point term above, and with no entropy or tunnelling. They are for atoms that already lie as at that end, so the supply of a reactant isn't in them. A barrier under 0.15 eV has none, nor has a path with no top between its ends, or an end that is held or that lies over a dip. The isotope ratio is from the harmonic partition functions of the modes above. An error of 0.1 eV is a factor of 18 at 125 °C, and of 6 at 400 °C.", "reverse at 125 °C": {"log10_per_second": {"HSE06": 10.6, "HISS": 9.7, "LC-ωPBE": 8.8}, "spread_in_decades": 1.8, "rate_over_that_with_D_for_every_moving_H": 2.3}, "reverse at 400 °C": {"log10_per_second": {"HSE06": 11.7, "HISS": 11.2, "LC-ωPBE": 10.7}, "spread_in_decades": 1.0, "rate_over_that_with_D_for_every_moving_H": 1.9}}, "electrons_in_HSE06": {"gap of 4H-SiC, eV": 3.13, "start": {"iao_charges": {"H281": 0.02, "H282": 0.01, "C15": -0.86}, "hirshfeld_spins": {"C15": 0.51, "H282": 0.09}, "localised orbitals over the valence edge of 4H-SiC": [{"eV": -0.11, "spin": "up", "filling": 1.0, "largest_shares": {"C15": 0.27, "H282": 0.06, "C44": 0.05, "H281": 0.04}}, {"eV": 2.29, "spin": "down", "filling": 0.0, "largest_shares": {"C15": 0.43, "H282": 0.1, "H281": 0.08}}]}, "top": {"iao_charges": {"H281": 0.07, "H282": 0.01, "C15": -0.91}, "hirshfeld_spins": {"C15": 0.38, "H282": 0.23, "H281": 0.07}, "localised orbitals over the valence edge of 4H-SiC": [{"eV": 0.14, "spin": "up", "filling": 1.0, "largest_shares": {"C15": 0.31, "H282": 0.22, "H281": 0.09}}, {"eV": 2.62, "spin": "down", "filling": 0.0, "largest_shares": {"C15": 0.31, "H282": 0.24, "H281": 0.09}}]}, "end": {"iao_charges": {"H281": 0.2, "H282": 0.02, "C15": -0.99}, "hirshfeld_spins": {"H282": 0.54}, "localised orbitals over the valence edge of 4H-SiC": [{"eV": 3.56, "spin": "down", "filling": 0.0, "largest_shares": {"H282": 0.45}}]}}, "ends_in_HSE06": {"start": [{"atom": "H281", "bonds_angstrom": {"H282": 0.762}}, {"atom": "H282", "bonds_angstrom": {"H281": 0.762}}, {"atom": "C15", "bonds_angstrom": {"Si30": 1.834, "Si29": 1.844, "Si22": 1.845}, "bond_angles_degrees": [114.7, 115.5, 116.7]}], "end": [{"atom": "H281", "bonds_angstrom": {"C15": 1.092}}, {"atom": "H282", "bonds_angstrom": {}}, {"atom": "C15", "bonds_angstrom": {"H281": 1.092, "Si30": 1.848, "Si29": 1.867, "Si22": 1.875}, "bond_angles_degrees": [104.9, 107.1, 108.5, 111.6, 111.9, 112.3]}]}, "near_atoms_in_HSE06_angstrom": {"start": {"H282": [0.15, 0.11, -0.15], "H281": [-0.03, -0.23, 0.51], "O236": [0.59, 2.05, -0.51], "C15": [-0.2, -0.52, 2.24], "O277": [0.49, -2.19, -0.47], "O261": [-1.82, -1.16, -1.16], "Si195": [-0.44, -1.74, -1.72], "O224": [-1.91, 1.58, -0.77], "Si209": [-0.86, 2.49, 0.06], "O254": [0.32, -0.59, -2.55], "Si203": [2.06, 1.89, 0.1], "Si207": [-2.71, 0.17, -0.89], "O230": [2.84, 0.68, -0.66], "Si22": [1.52, 0.01, 2.64], "Si30": [-1.51, 0.72, 2.59], "H188": [2.72, -1.26, 0.97], "C1": [1.95, 1.73, 1.96], "Si29": [-0.65, -2.25, 2.67], "C6": [2.76, -1.25, 2.07], "H189": [-2.37, -2.72, 0.97], "C37": [1.5, 0.01, 4.54], "C45": [-1.52, 0.73, 4.51], "C44": [-0.65, -2.24, 4.56], "Si60": [-0.22, -0.5, 5.13]}, "top, those over 0.1 Å from the start": {"H282": [0.0, 0.0, 0.0], "H281": [-0.13, -0.31, 0.78]}, "end, those over 0.1 Å from the start": {"H282": [1.29, -0.25, 0.22], "H281": [-0.27, -0.59, 1.0], "O236": [0.53, 1.89, -0.47], "C15": [-0.23, -0.52, 2.09], "O261": [-1.76, -1.06, -1.12], "O230": [2.88, 0.73, -0.74]}}, "run_times": ["r²SCAN relaxation in our DFT code (280 atoms): 42 s on 16 vCPUs (AMD EPYC).", "r²SCAN single point with a search for lower states in our DFT code, 5 runs (279 to 281 atoms): 101 to 486 s each on 16 vCPUs (AMD EPYC, Intel Xeon).", "sketches of the reaction's routes from a model of springs: 4 s on 2 vCPUs (AMD EPYC).", "searches for saddles and their ends with a learned potential, and not DFT (281 atoms): 51 s on one shared H100.", "r²SCAN single point in our DFT code, 2 runs (281 atoms): 109 to 186 s each on 16 vCPUs (AMD EPYC 9755, Intel Xeon Platinum 8259CL).", "r²SCAN relaxation of a reaction's end in our DFT code, 5 runs (279 to 281 atoms): 100 to 313 s each on 16 vCPUs (AMD EPYC, AMD EPYC 9755, Intel Xeon).", "r²SCAN elastic band in our DFT code (281 atoms): 1,608 s on 16 vCPUs (AMD EPYC).", "HSE06 relaxation in our DFT code (280 atoms): 280 s on 16 vCPUs (AMD EPYC).", "HSE06 single point with a search for lower states in our DFT code (280 atoms): 37 s on one H200.", "HSE06 relaxation of a reaction's end in our DFT code, 2 runs (281 atoms): 387 to 979 s each on 16 vCPUs (AMD EPYC, Intel Xeon).", "HSE06 elastic band in our DFT code (281 atoms): 137 s on one H100.", "HSE06 single point with a search for lower states in our DFT code, 4 runs (279 to 281 atoms): 29 to 34 s each on one H100.", "HSE06 relaxation of a reaction's end in our DFT code (279 atoms): 17 s on one H100.", "HISS single point with a search for lower states in our DFT code, 4 runs (279 to 281 atoms): 44 to 45 s each on one H100.", "HISS single point with a search for lower states in our DFT code (280 atoms): 70 s on one H200.", "RPBE single point with a search for lower states in our DFT code, 5 runs (279 to 281 atoms): 83 to 279 s each on 16 vCPUs (AMD EPYC, Intel Xeon, Intel Xeon 6975P-C, Intel Xeon Platinum 8488C).", "r²SCAN+rVV10 single point with a search for lower states in our DFT code, 5 runs (279 to 281 atoms): 80 to 409 s each on 16 vCPUs (AMD EPYC, Intel Xeon, Intel Xeon Platinum 8375C).", "LC-ωPBE single point with a search for lower states in our DFT code, 5 runs (279 to 281 atoms): 61 to 69 s each on one H100.", "r²SCAN displacements of hydrogen in our DFT code, 3 runs (281 atoms): 375 to 644 s each on 16 vCPUs (AMD EPYC)."]}